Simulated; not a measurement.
{"formula": "La3Ga5O12", "space_group": "Ia-3d", "property": "large polarons", "method": {"name": "r²SCAN, by Fröhlich's model and Feynman's solution of it, from the band masses, the Born charges and the vibrations at Γ", "program": "dft", "known_error": "In our tests on six simple semiconductors and halides, the electrons' coupling lay within 20% of the value that follows from measurements in five (listed by Devreese, arXiv:cond-mat/0004497) and was half of it in CuCl (whose measured phonon we took from memory), and holes, edges of d or f bands and compounds of Pb, Bi or Po weren't tested."}, "notes": ["Masses are in electron masses, at the polar phonons' energy from each band edge, and α is the Fröhlich coupling. The model leaves out short-range forces, which can trap a carrier whatever its α.", "The remaining notes are on the crystal's structure and ground state.", "The gap in r²SCAN is typically 20 to 30% too narrow, by our tests."], "structure": {"cell": {"a": 12.662}, "sites": [["La", "24c", 0.125, 0, 0.25], ["Ga", "16a", 0, 0, 0], ["Ga", "24d", 0.375, 0, 0.25], ["O", "96h", 0.0314, 0.0497, 0.6478]], "relaxed_in": "r²SCAN", "starting_structure": "a calculated one from the Materials Project"}, "values": {"electron_frohlich_coupling": 1.53, "electron_polaron_binding_meV": 104, "electron_polaron_mass_m_e": 0.48, "hole_frohlich_coupling": 4.68, "hole_polaron_binding_meV": 335, "hole_polaron_mass_m_e": 15, "mean_longitudinal_polar_phonon_meV": 67}, "ground_state": {"method": "r²SCAN", "program": "dft", "energy_above_hull_meV_per_atom": 0, "magnetic_order": "none"}, "notes_on_the_results": {"notes": ["ε∞ is 3.99 and ε₀ is 13.5, and 1/ε∞ − 1/ε₀, as a mean over directions, is 0.177. The longitudinal polar modes that screen most lie between 52 and 83 meV.", "Electrons, at Γ: the conductivity mass is 0.36, and α uses ⟨√m⟩² = 0.35. Summed over the polar modes, α is 1.53, and with a mean phonon of 67 meV the length √(ħ/2mω) is 12.7 Å. The polaron is bound by 104 meV, and its mass is 0.48.", "Holes, at Γ: the conductivity mass is 4.3, and α uses ⟨√m⟩² = 3.3. Summed over the polar modes, α is 4.68, and with a mean phonon of 67 meV the length √(ħ/2mω) is 4.1 Å. The polaron is bound by 335 meV, and its mass is 15. So heavy a carrier, with so short a length, may really be a small polaron, which this model doesn't describe. The band is no ellipsoid, and by a rough estimate its warping could change the polaron's mass by a tenth to a fifth.", "Each band within 0.12 eV of an edge is calculated out to 0.4 Å⁻¹ from it, and interpolated smoothly between the calculated directions. The conductivity mass is from the carriers' mean squared speed in those bands, by Boltzmann's weights. Their kT is set to two fifths of the phonons' energy, so that a parabolic band's current would be carried at that energy.", "For the coupling and the range of masses, a band is taken as a parabola in each direction, which understates α and the polaron's mass where it flattens further out. Where it doesn't reach the phonons' energy, the parabola is fitted where it comes nearest to that, and is rough. In the coupling, a split-off band counts by its Boltzmann factor at 300 K, or is left out if it's over 0.04 eV away and flat in some direction. A polaron's mass is the conductivity mass times the factor that Feynman's whole solution gives for the ellipsoid that best fits its band."]}, "run_times": {"this_property": ["r²SCAN DFPT Γ-point phonons, permittivity and Born charges with their ground state (80 atoms, 3×3×3 k-mesh): 70 min on 32 vCPUs (AMD EPYC).", "r²SCAN single point with band energies (80 atoms, 3×3×3 k-mesh, bands at 49 k-points): 3.5 min on 16 vCPUs (AMD EPYC).", "Together these used 38 vCPU-hours."]}}